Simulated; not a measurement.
{"formula": "TlMgPS4", "space_group": "P2_1/m", "property": "orbital make-up of the electronic states", "method": {"name": "r²SCAN, with Löwdin's projections of the states", "program": "our DFT code", "known_error": "In our tests on 61 crystals, our DFT code and VASP agreed within 0.05 eV on a centre and 1 point on a share nine times in ten, but another choice of orbitals often changes a share by 10 to 60% of itself, and typically moves a centre by 0.1 eV, or by 0.3 for an early metal's d and 0.7 for a metal's p."}, "notes": ["Our DFT code projects the states on free atoms' orbitals, made orthogonal by Löwdin's method, and our own script averages over energy, so counts and shares are approximate.", "A shell's centre is the mean energy of the middle 80% of its filled states, over all its element's atoms, and its marks are the means around their 10% and 90% points. Its count includes its share of the bonds, so a formally empty shell has one too.", "Energies are from the valence-band top, and states are counted down to −17 eV. A shell may have gaps between its marks, so its centre is a mean and needn't be a level. Weight in a distant band can pull a mark far out, and the centre too.", "The shares of the highest filled and the lowest empty state are means over any states that are degenerate with them. Those within 0.3 eV can differ, since a flatter band nearby can outweigh that state.", "The rest of the states lies in shells that aren't named, such as most elements' outer s, or in no orbital, as between the atoms. Most metals' empty p shells aren't projected on, so their neighbours' counts and shares take in part of that weight.", "These states are calculated without spin–orbit coupling, which would split Tl 6p.", "The remaining notes are on the crystal's structure and ground state.", "The gap in r²SCAN is typically 20 to 30% too narrow, by our tests.", "With spin–orbit coupling a gap in r²SCAN is usually too narrow, so it needn't be nearer the real one than the gap without."], "structure": {"cell": {"a": 6.113, "b": 6.616, "c": 8.502, "beta": 107.91}, "sites": [["Tl", "2e", 0.2362, 0.25, 0.065], ["Mg", "2e", 0.2336, 0.25, 0.5525], ["P", "2e", 0.7823, 0.25, 0.6663], ["S", "2e", 0.5653, 0.25, 0.4318], ["S", "2e", 0.594, 0.25, 0.8257], ["S", "4f", 0.0037, 0.0071, 0.7029]], "relaxed_in": "r²SCAN", "starting_structure": "a calculated one from the Alexandria database"}, "values": {"filled_shells": {"Tl 6s": {"electrons_per_atom": 1.9, "centre_eV": -4.03, "lower_mark_eV": -5.7, "upper_mark_eV": -1.1}, "Tl 6p": {"electrons_per_atom": 0.8, "centre_eV": null, "lower_mark_eV": null, "upper_mark_eV": -1.0}, "P 3p": {"electrons_per_atom": 2.8, "centre_eV": null, "lower_mark_eV": null, "upper_mark_eV": -4.0}, "S 3p": {"electrons_per_atom": 4.7, "centre_eV": -2.26, "lower_mark_eV": -5.7, "upper_mark_eV": -0.5}}, "shares_within_0.3_eV_of_the_valence_band_top_percent": {"S 3p": 95, "Tl 6s": 2, "Tl 6p": 1, "the rest": 2}, "shares_within_0.3_eV_of_the_conduction_band_bottom_percent": {"Tl 6p": 42, "S 3p": 21, "P 3p": 4, "the rest": 32}, "shares_of_the_highest_filled_state_percent": {"S 3p": 98, "the rest": 2}, "shares_of_the_lowest_empty_state_percent": {"Tl 6p": 37, "S 3p": 20, "P 3p": 4, "the rest": 39}}, "ground_state": {"method": "r²SCAN", "program": "our DFT code", "energy_above_hull_meV_per_atom": 32, "magnetic_order": "none"}, "notes_on_the_results": {"notes": ["Part of Tl 6p lies far down, among the s bands, which pull its lower mark down to −13.6 eV, and can pull its centre too, which comes out at −4.56 eV, so neither is given as a value.", "Part of P 3p lies far down, among the s bands, which pull its lower mark down to −12.9 eV, and can pull its centre too, which comes out at −7.71 eV, so neither is given as a value."]}, "run_times": {"this_property": ["Our DFT code, r²SCAN single point with density of states (14 atoms, 60 k-points, 630-point k-mesh for the density of states): 47 s on 16 vCPUs (Intel Xeon)."]}}